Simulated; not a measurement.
{"formula": "GaAl2N3", "space_group": "Cm", "property": "point defect", "of": {"defect": "Mg on Ga's site", "site": ["Ga", "2a", 0.3325, 0, 0.6641]}, "method": {"name": "HSE06 supercell at one k-point, with the atoms held where r²SCAN left them after a search in PBEsol, and corrected for its size", "program": "VASP 6.6.1, with our DFT code for the band gap and the permittivities, and pydefect 0.10.1 for the correction", "known_error": "Only two deep acceptors' levels were checked, which were 0.06 and 0.13 eV deeper than measured; it binds localised holes less deeply than our study in r²SCAN, by up to 2 eV in the widest gaps."}, "notes": ["Only the nearest neighbours are listed, so longer bonds may be left out.", "The remaining notes are on the crystal's structure and ground state.", "The gap in r²SCAN is typically 20 to 30% too narrow, by our tests."], "caution": "Some of these results are doubtful; see the notes after them.", "values": {"host_band_gap_eV": 4.68, "stable_charges": [0, -1], "further_charges_may_be_stable": true, "transition_levels": [{"charges": "0/-1", "above_valence_band_eV": 0.64, "below_conduction_band_eV": 4.04}]}, "structure": {"cell": {"a": 11.475, "b": 3.131, "c": 7.414, "beta": 104.81}, "sites": [["Ga", "2a", 0, 0, 0], ["Ga", "2a", 0.3325, 0, 0.6641], ["Al", "2a", 0.0556, 0, 0.6086], ["Al", "2a", 0.3866, 0, 0.2773], ["Al", "2a", 0.6655, 0, 0.3325], ["Al", "2a", 0.7208, 0, 0.945], ["N", "2a", 0.1281, 0, 0.8691], ["N", "2a", 0.1785, 0, 0.4785], ["N", "2a", 0.4621, 0, 0.5367], ["N", "2a", 0.5144, 0, 0.1574], ["N", "2a", 0.7913, 0, 0.2067], ["N", "2a", 0.8451, 0, 0.8202]], "relaxed_in": "r²SCAN", "starting_structure": "a calculated one from the Materials Project"}, "ground_state": {"method": "r²SCAN", "program": "our DFT code", "energy_above_hull_meV_per_atom": 6, "magnetic_order": "none"}, "notes_on_the_results": {"notes": ["Charges from +1 to −1 were calculated, in a supercell of 96 atoms whose images lie 9.7 Å apart. There, at one mean-value k-point, away from Γ, VASP relaxed eight defect structures with PBEsol, and then, with r²SCAN, the best at each charge that the defect held. A relaxation stops, often at its first step in the second functional, once it is predicted to gain under 4 meV more in the first or 8 meV in the second, and that gain is counted. One that runs out of steps may have up to 50 meV left. The size correction (after Kumagai and Oba) uses a static permittivity of 8.3 to 9.5 by axis. Of two sites it is on the one that is lowest at a charge of −1, by 0.02 eV in PBEsol. Its other charges were started only there, and on another site its levels may differ.", "VASP then ran HSE06 on two of the defect's structures and on the perfect cell, with the atoms held. Those are the states that were stable in r²SCAN or might become so, and the hybrid hasn't tested any other charge. The valence-band top is the perfect cell's highest level, moved by r²SCAN's step from its k-point to the true top, and the gap of 4.7 eV is HSE06's by our DFT code.", "As the Fermi level rises through the gap, the defect's charge goes from 0 to −1. (0/−1) lies 0.64 eV above the valence-band top and 4.04 eV below the conduction-band bottom. No positive state was found to be stable in the gap (but no starting structure put a second hole into the first one's distortion).", "Counting from the valence-band top, the study from r²SCAN's energies, in the same gap, has (0/−1) at 0.94 eV. That study's energy at a charge of 0 isn't plain r²SCAN's, whose self-interaction tends to spread a carrier. The trapped hole's energy is taken from its orbital, as calculated in the same structure without that carrier.", "At a charge of −1, it has 4 N at 2.01 to 2.05 Å, where Ga had 4 N at 1.93 to 1.96 Å. At a charge of 0, with one unpaired electron and 40% of the atoms' spin on one N, it has 4 N at 2.00 to 2.09 Å, where Ga had 4 N at 1.93 to 1.96 Å.", "At a charge of 0 a carrier has a wide orbital, which in so small a cell gains up to 0.13 eV too much by exchange with itself, so it may be bound that much less. With self-interaction taken out, the study in r²SCAN traps a hole 0.94 eV from the valence-band top, at a charge of 0. Methods can differ by half an eV or more on such a carrier, even on one structure.", "HSE06 often makes so wide a gap too narrow, by a few tenths of an eV or, in the widest, by over 2 eV, so levels may lie further from one edge or both than is given, and one just inside the true gap may be missed."]}, "run_times": {"this_property": ["Our DFT code, r²SCAN single point (12 atoms, 81 k-points): 15 s on 4 vCPUs (AMD EPYC 7R13).", "Our DFT code, HSE06 single point (12 atoms, 48 k-points): 28 s on 16 vCPUs (AMD EPYC).", "Our DFT code, r²SCAN single point with band energies (12 atoms, 162 k-points, bands at 4 k-points): 13 s on 4 vCPUs (AMD EPYC).", "Our DFT code, r²SCAN DFPT Γ-point phonons, permittivity and Born charges with their ground state (12 atoms, 81 k-points, further k-points of its own for the field's response): 54 s on 4 vCPUs (Intel Xeon 6975P-C).", "pydefect, finite-size charge corrections, 15 runs: 2 to 5 s each on 4 vCPUs (AMD EPYC), summing to 43 s.", "Its runs, timed or not, include those on the perfect crystal, and the semilocal search for the defect's structures."]}}